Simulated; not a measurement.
{"material": "Pnnm Zr₂Se(010) on Pm-3n Cr₃Si(111)", "family": "joints between two conductors", "design": {"substrate": "Cr3Si", "film": "Zr2Se", "fit": 1}, "method": "One abrupt interface between two stoichiometric slabs in vacuum, at 0 K, with the film strained to the substrate. Indices are on the axes of each space group's standard setting. Each crystal was relaxed beforehand in r²SCAN+rVV10 in VASP. The learned potential PET-MAD ranked its faces and endings, and with D3 chose the arrangement, and but for magnetic metals and some other magnets set the film's thinning and inner displacements and each slab's far face, which DFT holds as they are. r²SCAN+rVV10 in our DFT code (PAW, 480 eV, dipole correction) relaxed up to 6 Å on each side of the interface, and the same atoms of each slab alone, for up to three pairs of endings. The values are those of the pair with the highest work of separation less the cost of its two cuts, which is the potential's less what the bare slabs gain in DFT.", "check_against_measurements": {"summary": "The works were compared with published values for 30 pairs. The 6 pairs of solid elements, whose values rest on estimated surface energies, were 0.27 J/m² off (root mean square), but the 24 of a metal on a carbide, nitride or boride, mostly measured as liquid drops and then raised by 28% (the median by which the solid metals' calculated surface energies exceed their liquids' measured surface tensions), were 1.3 J/m² too high on average, and their differences hardly beat predicting none (1.15 against 1.26 J/m²). The work functions of 41 faces, nearly all of elements, were 0.31 eV off, and 0.11 eV too low on average. Works between other compounds, and the distance, are unchecked. About a fifth of the library was added after this comparison: most of its magnets, ordered alloys and semimetals, every crystal of over 24 atoms, and those with Pr, Nd or a noble gas.", "properties": {"work of separation": {"bar": "missed, with an error in a change of 1.18 J/m², against a bar of 0.45 and 1.44 for predicting no change", "least_change_taken_as_resolved": "1.45 J/m²"}, "contact potential": {"bar": "missed, with an error in a change of 0.41 eV, against a bar of 0.30 and 0.82 for predicting no change", "least_change_taken_as_resolved": "0.45 eV"}}}, "warnings": ["Only those faces of Zr₂Se that have small cells were tried, so it may have one of lower energy.", "Nothing tests how far the two crystals would react in time, or whether this interface could be grown. Other faces, endings or oxygen contents can give very different values."], "caution": "Some of these results are doubtful; see the notes after them.", "substrate": {"formula": "Cr3Si", "space_group": "Pm-3n", "lattice_lengths_A": [4.466, 4.466, 4.466], "face": "(111)", "cells_in_the_ending": 1, "outer_planes_before_relaxing": "Cr₃, Si at 0.6 Å, Cr₃ at 1.3 Å, Si at 1.9 Å", "on_the_relaxed_bare_face": "each element's outermost atom lies at a depth of 0.0 Å for Cr and 0.5 Å for Si", "bare_work_function_eV": 4.17}, "film": {"formula": "Zr2Se", "space_group": "Pnnm", "lattice_lengths_A": [12.661, 15.819, 3.618], "face": "(010)", "cells_in_the_ending": 1, "outer_planes_before_relaxing": "ZrSe, Zr₂ at 0.7 Å, ZrSe at 1.4 Å, Se at 2.3 Å", "on_the_relaxed_bare_face": "each element's outermost atom lies at a depth of 0.0 Å for Se and 0.1 Å for Zr", "note": "The lattice lengths are the unstrained crystal's, and the bare levels the strained film's.", "bare_work_function_eV": 3.73}, "fit": "3 cells of Zr₂Se(010) on 4 of Cr₃Si(111), with [001] along [1-21], in 138.2 Å² and 252 atoms; the film is strained by +0.8% and −0.2% in the plane and −0.2% along its normal", "values": {"work_of_separation_J_per_m2": 3.8, "shortest_distance_across_A": 2.42, "contact_potential_eV": -0.44}, "standard_errors": {}, "definitions": {"work_of_separation_J_per_m2": "The energy to part the interface into two relaxed slabs, with the film still strained.", "shortest_distance_across_A": "The shortest distance between an atom of the substrate and one of the film.", "contact_potential_eV": "The film's work function less the substrate's, on the bare faces that join."}, "search": ["the learned potential PET-MAD, with D3's dispersion, relaxed 120 placings of 6 pairs of endings, and has a work of separation of 3.97 J/m² for this one", "Cr₃Si ends, before relaxing and in one cell of its face, in Cr₃, Si at 0.6 Å, Cr₃ at 1.3 Å, Si at 1.9 Å", "Zr₂Se ends, before relaxing and in one cell of its face, in ZrSe, Zr₂ at 0.7 Å, ZrSe at 1.4 Å, Se at 2.3 Å"], "other_endings": ["in the same DFT with Cr₃Si ending in Si, Cr₃ at 0.6 Å, Si at 1.3 Å, Cr₃ at 1.9 Å, which ranks 0.30 J/m² behind: contact potential −0.90 eV and work of separation 3.49 J/m², with a bare work function of 4.63 eV for Cr₃Si and Se–Cr nearest across (its joined cell's furthest atom, of Zr, moved 1.48 Å; less sure, for a rearranged joined cell and the start of a reaction or of mixing)", "in the same DFT with Zr₂Se ending in Se, Zr at 0.6 Å, Zr₂Se at 1.1 Å, Zr at 2.0 Å, which ranks 0.79 J/m² behind: contact potential −0.36 eV and work of separation 3.02 J/m², with a bare work function of 3.80 eV for Zr₂Se and Se–Cr nearest across (its joined cell's furthest atom, of Zr, moved 0.68 Å)"], "bonding": "shortest distance across 2.42 Å (Se–Cr, the film's atom first); contacts within 1.17 times their covalent radii and 0.7 Å of both atoms' shortest: Se–Cr 8.7 per nm² at 2.42–2.98 Å, Zr–Cr 28.2 per nm² at 2.42–3.25 Å, Zr–Si 4.3 per nm² at 2.70–3.29 Å", "structure": {"cell_A": [[0.0, 10.939, 0.0], [-12.632, 0.0, 0.0], [0.0, 0.0, 40.32]], "symbols": "Si Cr Cr Cr Si Cr Cr Cr Si Cr Cr Cr Si Cr Cr Cr Si Cr Cr Cr Si Cr Cr Cr Si Cr Cr Cr Si Cr Cr Cr Si Cr Cr Cr Si Cr Cr Cr Si Cr Cr Cr Si Cr Cr Cr Si Cr Cr Cr Si Cr Cr Cr Si Cr Cr Cr Si Cr Cr Cr Si Cr Cr Cr Si Cr Cr Cr Si Cr Cr Cr Si Cr Cr Cr Si Cr Cr Cr Si Cr Cr Cr Si Cr Cr Cr Si Cr Cr Cr Si Cr Cr Cr Si Cr Cr Cr Si Cr Cr Cr Si Cr Cr Cr Si Cr Cr Cr Si Cr Cr Cr Si Cr Cr Cr Si Cr Cr Cr Si Cr Cr Cr Si Cr Cr Cr Si Cr Cr Cr Si Cr Cr Cr Se Zr Zr Se Zr Zr Zr Zr Se Zr Zr Se Zr Se Zr Zr Se Zr Se Zr Zr Se Zr Zr Zr Zr Se Zr Zr Se Zr Se Zr Zr Se Zr Se Zr Zr Se Zr Zr Zr Zr Se Zr Zr Se Zr Se Zr Zr Se Zr Se Zr Zr Se Zr Zr Zr Zr Se Zr Zr Se Zr Se Zr Zr Se Zr Se Zr Zr Se Zr Zr Zr Zr Se Zr Zr Se Zr Se Zr Zr Se Zr Se Zr Zr Se Zr Zr Zr Zr Se Zr Zr Se Zr Se Zr Zr Se Zr", "substrate_atoms": 144, "positions_from_the_learned_potential_A": [[-6.32, 10.94, 6.59], [-2.39, 3.18, 7.36], [-4.71, 1.82, 7.36], [-2.37, 0.48, 7.37], [-6.32, 3.65, 7.96], [-3.87, 4.05, 8.48], [-4.73, 0.1, 8.47], [-7.19, 1.33, 8.47], [-3.16, 1.82, 9.26], [-5.55, 5.01, 9.85], [-7.88, 3.63, 9.86], [-5.52, 2.3, 9.85], [-6.32, 0.0, 10.44], [-3.94, 0.44, 11.12], [-1.56, 1.84, 11.12], [-3.96, 3.2, 11.12], [-6.31, 3.65, 11.78], [-5.52, 1.36, 12.41], [-1.58, 10.94, 12.41], [-8.68, 4.11, 12.39], [-3.16, 1.82, 13.04], [-7.1, 2.26, 13.68], [-4.72, 3.65, 13.69], [-7.11, 5.03, 13.68], [-6.29, 0.01, 14.36], [-2.4, 3.19, 15.0], [-4.72, 1.82, 15.01], [-2.38, 0.46, 15.0], [-6.33, 3.65, 15.55], [-4.05, 4.14, 16.34], [-4.73, 10.89, 16.32], [-7.04, 1.4, 16.28], [-3.1, 1.81, 16.93], [-5.85, 5.0, 17.56], [-7.85, 3.4, 17.48], [-5.42, 2.46, 17.5], [-9.48, 5.47, 6.59], [-5.54, 8.65, 7.36], [-7.87, 7.29, 7.36], [-5.53, 5.95, 7.37], [-9.47, 9.12, 7.96], [-7.03, 9.52, 8.48], [-7.89, 5.57, 8.47], [-10.35, 6.8, 8.47], [-6.31, 7.29, 9.26], [-8.7, 10.48, 9.85], [-11.04, 9.1, 9.86], [-8.68, 7.77, 9.85], [-9.47, 5.47, 10.44], [-7.1, 5.91, 11.12], [-4.72, 7.31, 11.12], [-7.12, 8.67, 11.12], [-9.47, 9.12, 11.78], [-8.69, 6.84, 12.4], [-4.72, 5.46, 12.42], [-11.85, 9.58, 12.41], [-6.31, 7.29, 13.03], [-10.27, 7.75, 13.69], [-7.87, 9.12, 13.68], [-10.27, 10.49, 13.7], [-9.47, 5.48, 14.31], [-5.5, 8.65, 14.97], [-7.87, 7.28, 14.96], [-5.54, 5.92, 14.97], [-9.43, 9.13, 15.57], [-7.11, 9.62, 16.25], [-7.93, 5.42, 16.24], [-10.18, 6.85, 16.28], [-6.27, 7.29, 16.89], [-8.61, 10.51, 17.48], [-10.96, 9.07, 17.38], [-8.58, 7.7, 17.45], [-0.0, 10.94, 6.59], [-8.7, 3.18, 7.36], [-11.03, 1.82, 7.36], [-8.69, 0.48, 7.37], [-0.0, 3.65, 7.96], [-10.18, 4.05, 8.48], [-11.05, 0.1, 8.47], [-0.87, 1.33, 8.47], [-9.47, 1.82, 9.26], [-11.86, 5.01, 9.85], [-1.56, 3.63, 9.86], [-11.84, 2.3, 9.85], [-12.63, 0.0, 10.44], [-10.26, 0.44, 11.12], [-7.88, 1.84, 11.12], [-10.28, 3.2, 11.12], [-12.63, 3.65, 11.78], [-11.86, 1.36, 12.4], [-7.88, 10.93, 12.41], [-2.38, 4.11, 12.41], [-9.47, 1.82, 13.02], [-0.81, 2.26, 13.68], [-11.04, 3.65, 13.67], [-0.81, 5.04, 13.69], [-0.0, 10.92, 14.35], [-8.67, 3.18, 14.93], [-11.05, 1.83, 14.91], [-8.67, 0.46, 14.94], [-0.06, 3.67, 15.52], [-10.27, 4.11, 16.19], [-11.11, 10.93, 16.37], [-0.73, 1.41, 16.19], [-9.5, 1.8, 16.79], [-11.75, 5.0, 17.28], [-1.59, 3.64, 17.54], [-11.7, 2.48, 17.33], [-3.16, 5.47, 6.59], [-11.86, 8.65, 7.36], [-1.56, 7.29, 7.36], [-11.84, 5.95, 7.37], [-3.16, 9.12, 7.96], [-0.71, 9.52, 8.48], [-1.57, 5.57, 8.47], [-4.03, 6.8, 8.47], [-12.63, 7.29, 9.26], [-2.39, 10.48, 9.85], [-4.72, 9.1, 9.86], [-2.36, 7.77, 9.85], [-3.16, 5.47, 10.44], [-0.79, 5.91, 11.12], [-11.04, 7.31, 11.12], [-0.8, 8.67, 11.12], [-3.16, 9.12, 11.78], [-2.38, 6.83, 12.42], [-11.05, 5.48, 12.39], [-5.52, 9.58, 12.41], [-0.01, 7.3, 13.04], [-3.94, 7.73, 13.7], [-1.58, 9.11, 13.72], [-3.95, 10.48, 13.71], [-3.16, 5.47, 14.39], [-11.84, 8.65, 15.02], [-1.56, 7.3, 15.04], [-11.86, 5.95, 14.97], [-3.13, 9.1, 15.62], [-0.85, 9.66, 16.38], [-1.65, 5.4, 16.41], [-3.88, 6.82, 16.34], [-12.6, 7.29, 16.99], [-2.6, 10.44, 17.64], [-4.69, 8.92, 17.49], [-2.38, 7.7, 17.61], [-5.21, 7.16, 33.73], [-2.62, 7.17, 32.9], [-10.3, 8.99, 32.61], [-12.39, 7.17, 32.7], [-7.67, 7.16, 32.56], [-4.82, 8.98, 31.7], [-1.01, 8.99, 31.01], [-10.8, 7.17, 30.21], [-6.16, 7.16, 30.1], [-8.2, 8.99, 30.17], [-3.32, 7.16, 29.64], [-0.6, 7.17, 28.98], [-5.42, 8.98, 28.19], [-10.21, 8.99, 28.13], [-8.22, 7.18, 27.51], [-1.91, 9.0, 27.4], [-3.89, 7.16, 26.78], [-11.74, 7.17, 26.71], [-6.91, 9.01, 25.9], [-9.62, 8.98, 25.25], [-1.86, 7.19, 24.77], [-12.44, 9.01, 24.77], [-4.45, 8.99, 24.73], [-7.31, 7.16, 23.86], [-11.09, 7.15, 23.19], [-1.39, 9.0, 22.39], [-6.0, 9.0, 22.11], [-4.0, 7.1, 22.29], [-8.86, 8.99, 21.99], [-11.53, 8.98, 21.24], [-6.53, 7.15, 19.95], [-2.07, 7.25, 20.36], [-3.98, 8.99, 19.92], [-10.44, 7.16, 19.32], [-8.35, 9.09, 19.42], [-0.47, 9.06, 19.05], [-5.21, 10.81, 33.73], [-2.62, 10.81, 32.9], [-10.3, 1.7, 32.61], [-12.39, 10.81, 32.7], [-7.67, 10.81, 32.56], [-4.82, 1.69, 31.7], [-1.01, 1.7, 31.01], [-10.8, 10.81, 30.21], [-6.16, 10.81, 30.1], [-8.2, 1.7, 30.17], [-3.32, 10.81, 29.64], [-0.6, 10.82, 28.98], [-5.42, 1.69, 28.19], [-10.21, 1.7, 28.13], [-8.22, 10.82, 27.51], [-1.91, 1.7, 27.4], [-3.89, 10.81, 26.78], [-11.74, 10.81, 26.71], [-6.91, 1.71, 25.9], [-9.62, 1.69, 25.25], [-1.86, 10.84, 24.77], [-12.44, 1.71, 24.77], [-4.45, 1.7, 24.73], [-7.27, 10.83, 23.87], [-11.12, 10.85, 23.17], [-1.4, 1.75, 22.34], [-6.03, 1.71, 22.11], [-4.03, 10.86, 22.32], [-8.84, 1.7, 21.9], [-11.57, 1.75, 21.15], [-6.24, 10.85, 18.77], [-2.07, 10.77, 20.42], [-3.87, 1.73, 19.6], [-10.48, 10.84, 19.47], [-8.32, 1.6, 19.24], [-0.6, 1.38, 18.9], [-5.21, 3.52, 33.73], [-2.62, 3.52, 32.9], [-10.3, 5.34, 32.61], [-12.39, 3.52, 32.7], [-7.67, 3.52, 32.56], [-4.82, 5.34, 31.7], [-1.01, 5.34, 31.01], [-10.8, 3.52, 30.21], [-6.16, 3.52, 30.1], [-8.2, 5.34, 30.17], [-3.32, 3.52, 29.64], [-0.6, 3.52, 28.98], [-5.42, 5.33, 28.19], [-10.21, 5.34, 28.13], [-8.22, 3.53, 27.51], [-1.91, 5.35, 27.4], [-3.89, 3.52, 26.78], [-11.74, 3.52, 26.71], [-6.91, 5.36, 25.9], [-9.62, 5.34, 25.25], [-1.86, 3.55, 24.77], [-12.44, 5.36, 24.77], [-4.45, 5.34, 24.73], [-7.33, 3.54, 23.85], [-11.09, 3.54, 23.17], [-1.38, 5.32, 22.32], [-6.05, 5.36, 22.13], [-3.99, 3.58, 22.2], [-8.81, 5.35, 21.71], [-11.5, 5.33, 21.18], [-6.56, 3.56, 20.04], [-1.94, 3.52, 20.2], [-3.71, 5.43, 18.95], [-10.27, 3.56, 19.32], [-8.3, 5.45, 18.77], [-0.53, 5.58, 19.11]], "relaxed_positions_A": [[-6.32, 10.94, 6.59], [-2.39, 3.18, 7.36], [-4.71, 1.82, 7.36], [-2.37, 0.48, 7.37], [-6.32, 3.65, 7.96], [-3.87, 4.05, 8.48], [-4.73, 0.1, 8.47], [-7.19, 1.33, 8.47], [-3.16, 1.82, 9.26], [-5.55, 5.01, 9.85], [-7.88, 3.63, 9.86], [-5.52, 2.3, 9.85], [-6.32, 0.0, 10.44], [-3.94, 0.44, 11.12], [-1.56, 1.84, 11.12], [-3.96, 3.2, 11.12], [-6.31, 3.65, 11.78], [-5.52, 1.36, 12.42], [-1.57, 10.93, 12.43], [-8.68, 4.11, 12.41], [-3.15, 1.82, 13.04], [-7.1, 2.26, 13.69], [-4.72, 3.64, 13.71], [-7.1, 5.02, 13.69], [-6.28, -0.01, 14.38], [-2.41, 3.19, 15.02], [-4.7, 1.81, 15.01], [-2.36, 0.47, 15.01], [-6.33, 3.64, 15.58], [-4.05, 4.14, 16.41], [-4.74, 10.91, 16.39], [-7.03, 1.37, 16.3], [-3.1, 1.81, 16.94], [-5.88, 4.95, 17.6], [-7.89, 3.43, 17.55], [-5.52, 2.36, 17.49], [-9.48, 5.47, 6.59], [-5.54, 8.65, 7.36], [-7.87, 7.29, 7.36], [-5.53, 5.95, 7.37], [-9.47, 9.12, 7.96], [-7.03, 9.52, 8.48], [-7.89, 5.57, 8.47], [-10.35, 6.8, 8.47], [-6.31, 7.29, 9.26], [-8.7, 10.48, 9.85], [-11.04, 9.1, 9.86], [-8.68, 7.77, 9.85], [-9.47, 5.47, 10.44], [-7.1, 5.91, 11.12], [-4.72, 7.31, 11.12], [-7.12, 8.67, 11.12], [-9.47, 9.12, 11.78], [-8.69, 6.84, 12.42], [-4.72, 5.46, 12.43], [-11.85, 9.58, 12.42], [-6.3, 7.29, 13.04], [-10.26, 7.76, 13.72], [-7.87, 9.1, 13.7], [-10.26, 10.49, 13.71], [-9.47, 5.49, 14.35], [-5.5, 8.64, 15.01], [-7.85, 7.28, 14.99], [-5.54, 5.92, 15.02], [-9.43, 9.12, 15.61], [-7.1, 9.62, 16.27], [-7.93, 5.41, 16.27], [-10.19, 6.84, 16.3], [-6.21, 7.26, 16.98], [-8.63, 10.56, 17.44], [-10.9, 9.08, 17.48], [-8.53, 7.58, 17.47], [-0.0, 10.94, 6.59], [-8.7, 3.18, 7.36], [-11.03, 1.82, 7.36], [-8.69, 0.48, 7.37], [-0.0, 3.65, 7.96], [-10.18, 4.05, 8.48], [-11.05, 0.1, 8.47], [-0.87, 1.33, 8.47], [-9.47, 1.82, 9.26], [-11.86, 5.01, 9.85], [-1.56, 3.63, 9.86], [-11.84, 2.3, 9.85], [-12.63, 0.0, 10.44], [-10.26, 0.44, 11.12], [-7.88, 1.84, 11.12], [-10.28, 3.2, 11.12], [-12.63, 3.65, 11.78], [-11.86, 1.36, 12.41], [-7.88, 10.92, 12.42], [-2.37, 4.12, 12.43], [-9.47, 1.82, 13.01], [-0.81, 2.28, 13.7], [-11.04, 3.65, 13.69], [-0.8, 5.04, 13.71], [0.01, 10.92, 14.37], [-8.69, 3.17, 14.95], [-11.05, 1.81, 14.93], [-8.67, 0.47, 14.94], [-0.06, 3.68, 15.56], [-10.28, 4.13, 16.24], [-11.13, 10.93, 16.4], [-0.69, 1.42, 16.24], [-9.49, 1.81, 16.82], [-11.77, 4.99, 17.37], [-1.58, 3.6, 17.61], [-11.7, 2.44, 17.39], [-3.16, 5.47, 6.59], [-11.86, 8.65, 7.36], [-1.56, 7.29, 7.36], [-11.84, 5.95, 7.37], [-3.16, 9.12, 7.96], [-0.71, 9.52, 8.48], [-1.57, 5.57, 8.47], [-4.03, 6.8, 8.47], [-12.63, 7.29, 9.26], [-2.39, 10.48, 9.85], [-4.72, 9.1, 9.86], [-2.36, 7.77, 9.85], [-3.16, 5.47, 10.44], [-0.79, 5.91, 11.12], [-11.04, 7.31, 11.12], [-0.8, 8.67, 11.12], [-3.16, 9.12, 11.78], [-2.38, 6.83, 12.44], [-11.05, 5.47, 12.42], [-5.51, 9.58, 12.43], [0.0, 7.31, 13.05], [-3.94, 7.74, 13.74], [-1.57, 9.1, 13.75], [-3.93, 10.48, 13.73], [-3.16, 5.46, 14.42], [-11.83, 8.65, 15.04], [-1.54, 7.29, 15.06], [-11.86, 5.97, 15.0], [-3.13, 9.11, 15.67], [-0.81, 9.68, 16.41], [-1.64, 5.41, 16.43], [-3.87, 6.82, 16.35], [-12.58, 7.32, 17.06], [-2.53, 10.44, 17.65], [-4.69, 8.98, 17.57], [-2.36, 7.73, 17.6], [-5.3, 7.23, 33.83], [-2.72, 7.23, 33.0], [-10.39, 9.06, 32.71], [-12.49, 7.23, 32.8], [-7.76, 7.23, 32.66], [-4.92, 9.05, 31.8], [-1.11, 9.05, 31.11], [-10.89, 7.23, 30.31], [-6.25, 7.23, 30.2], [-8.29, 9.05, 30.27], [-3.41, 7.23, 29.74], [-0.69, 7.24, 29.07], [-5.52, 9.05, 28.29], [-10.3, 9.06, 28.23], [-8.32, 7.24, 27.61], [-2.0, 9.06, 27.5], [-3.98, 7.23, 26.88], [-11.84, 7.23, 26.81], [-7.0, 9.07, 26.0], [-9.72, 9.05, 25.35], [-1.95, 7.26, 24.87], [-12.53, 9.07, 24.86], [-4.54, 9.06, 24.82], [-7.41, 7.23, 23.95], [-11.2, 7.21, 23.26], [-1.5, 9.08, 22.5], [-6.11, 9.05, 22.2], [-4.12, 7.14, 22.34], [-8.95, 9.05, 21.99], [-11.64, 9.05, 21.3], [-6.67, 7.22, 20.05], [-2.13, 7.3, 20.5], [-4.07, 9.05, 19.96], [-10.55, 7.14, 19.33], [-8.58, 9.08, 19.36], [-0.57, 9.09, 19.1], [-5.3, 10.88, 33.83], [-2.72, 10.88, 33.0], [-10.39, 1.76, 32.71], [-12.49, 10.88, 32.8], [-7.76, 10.88, 32.66], [-4.92, 1.76, 31.8], [-1.11, 1.76, 31.11], [-10.89, 10.88, 30.31], [-6.25, 10.88, 30.2], [-8.29, 1.76, 30.27], [-3.41, 10.88, 29.74], [-0.69, 10.88, 29.07], [-5.52, 1.75, 28.29], [-10.3, 1.76, 28.23], [-8.32, 10.89, 27.61], [-2.0, 1.77, 27.5], [-3.98, 10.88, 26.88], [-11.84, 10.88, 26.81], [-7.0, 1.78, 26.0], [-9.72, 1.76, 25.35], [-1.95, 10.91, 24.87], [-12.53, 1.78, 24.86], [-4.54, 1.76, 24.82], [-7.37, 10.89, 23.96], [-11.23, 10.9, 23.25], [-1.53, 1.81, 22.42], [-6.17, 1.83, 22.34], [-4.17, 10.97, 22.33], [-8.96, 1.78, 22.0], [-11.69, 1.8, 21.24], [-6.37, 10.86, 18.83], [-2.15, 10.83, 20.51], [-3.93, 1.77, 19.5], [-10.55, 10.96, 19.47], [-8.39, 1.69, 19.39], [-0.69, 1.45, 18.99], [-5.3, 3.58, 33.83], [-2.72, 3.58, 33.0], [-10.39, 5.41, 32.71], [-12.49, 3.59, 32.8], [-7.76, 3.58, 32.66], [-4.92, 5.4, 31.8], [-1.11, 5.41, 31.11], [-10.89, 3.59, 30.31], [-6.25, 3.58, 30.2], [-8.29, 5.41, 30.27], [-3.41, 3.58, 29.74], [-0.69, 3.59, 29.07], [-5.52, 5.4, 28.29], [-10.3, 5.41, 28.23], [-8.32, 3.6, 27.61], [-2.0, 5.42, 27.5], [-3.98, 3.58, 26.88], [-11.84, 3.59, 26.81], [-7.0, 5.43, 26.0], [-9.72, 5.4, 25.35], [-1.95, 3.61, 24.87], [-12.53, 5.43, 24.86], [-4.54, 5.41, 24.82], [-7.43, 3.62, 23.98], [-11.22, 3.6, 23.26], [-1.49, 5.39, 22.42], [-6.19, 5.42, 22.24], [-4.1, 3.64, 22.24], [-8.91, 5.41, 21.79], [-11.62, 5.39, 21.25], [-6.65, 3.6, 20.16], [-2.08, 3.6, 20.27], [-3.82, 5.58, 19.03], [-10.36, 3.59, 19.45], [-8.4, 5.44, 18.89], [-0.66, 5.65, 19.13]], "largest_force_eV_per_A": 0.074}, "notes_on_the_results": {"warnings": ["The joined cell has rearranged, moving an atom of Zr in Zr₂Se by 1.6 Å, and another search could end elsewhere."]}, "run_times": ["structure search with the learned potential PET-MAD and D3 (252 atoms): 1,076 s on 16 vCPUs (Intel Xeon).", "r²SCAN+rVV10 relaxation of a slab in our DFT code, 7 runs (108 to 252 atoms): 278 to 2,913 s each on 16 vCPUs (AMD EPYC).", "r²SCAN+rVV10 single point of a slab in our DFT code, 3 runs (252 atoms): 632 to 820 s each on 60 vCPUs (Intel Xeon).", "r²SCAN+rVV10 single point of a slab in our DFT code, 4 runs (108 to 144 atoms): 280 to 342 s each on 16 vCPUs (AMD EPYC)."]}